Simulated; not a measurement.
{"formula": "Mg2CrNb2O8", "space_group": "C2/c", "property": "altermagnetism and spin splitting", "method": {"name": "r²SCAN+U (U = 1 eV on Cr)", "program": "dft", "known_error": "Its classing of a given order agreed with a second analysis for all 137 antiferromagnets in our tests, so it is as sure as the calculated order and structure."}, "notes": ["The remaining notes are on the crystal's structure and ground state.", "In our tests on oxides, the gap in r²SCAN with a U missed measured ones by 0.5 eV on average, and was about as often too wide as too narrow.", "r²SCAN+U can choose the wrong magnetic order, or give one to a crystal that really has none."], "values": {"is_altermagnet": false, "largest_spin_moment_within_a_sphere_μB": 3.01}, "structure": {"cell": {"a": 19.036, "b": 5.975, "c": 5.13, "beta": 90.6}, "sites": [["Mg", "8f", 0.2291, 0.1407, 0.2468], ["Cr", "4e", 0, 0.1491, 0.25], ["Nb", "8f", 0.1167, 0.3349, 0.7414], ["O", "8f", 0.0583, 0.1323, 0.5774], ["O", "8f", 0.0719, 0.3882, 0.0745], ["O", "8f", 0.1878, 0.3969, 0.4528], ["O", "8f", 0.1909, 0.1451, 0.8816]], "relaxed_in": "r²SCAN+U (U = 1 eV on Cr)", "starting_structure": "a calculated one from the Materials Project"}, "ground_state": {"method": "r²SCAN+U", "program": "dft", "energy_above_hull_meV_per_atom": 61, "magnetic_order": "antiferromagnetic"}, "notes_on_the_results": {"notes": ["In the calculated order, spins are opposed in all of the Cr–Cr pairs at 3.12 Å. The real crystal's pattern can be another.", "It isn't an altermagnet, since an inversion takes one spin's atoms to the other's, which makes the two spins' bands the same at every k-point. None of the orders that were searched is one.", "The remaining notes are on the crystal's structure and ground state.", "The crystal's relaxation began in space group Cc with 26 atoms in the primitive cell, and ended within 0.03 Å of the higher symmetry of space group C2/c."]}}